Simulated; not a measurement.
{"formula": "V2N", "space_group": "P-31m", "property": "surface energy and work function", "of": {"face": "(1 0 -1 0)", "terminations": ["V2N, with V2N at 1.39 Å beneath it as cut", "V2N, with V2N at 1.42 Å beneath it as cut"]}, "method": {"name": "r²SCAN on a slab", "program": "dft", "known_error": "In our r²SCAN tests, work functions were 0.2 eV too low on average and up to 0.7 (37 faces of 16 crystals), and five elements' mean surface energies within 21% of measurement; compounds' are untested."}, "notes": ["The surface stress is rough: in our test on one face of a metal, it went from 0.8 to 1.9 N/m with the mesh and the thickness.", "The cut breaks 54.5 V–V (2.76 to 2.85 Å) and 18.2 V–N (1.98 Å) bonds per nm², for the two new faces together.", "The slab's two sides differ, so its energy and stress are their means, and any pair of numbers is in the order of the terminations.", "The slab is bare and stoichiometric. A learned potential (PET-OMat) chose its cut and starting positions, from which r²SCAN relaxed it, with its middle held. A reconstruction may have been missed, and no other thickness was tried."], "values": {"mean_surface_energy_J_per_m2": 3.11, "work_function_eV": [3.68, 3.71], "mean_tensile_surface_stress_averaged_over_directions_N_per_m": 0.0, "outer_atoms_move_out_from_slab_middle_A": [{"N": 0.05, "V": -0.18}, {"V": -0.18, "N": 0.04}]}, "structure": {"cell": {"a": 4.874, "c": 4.519}, "sites": [["V", "6k", 0.3371, 0, 0.2455], ["N", "1a", 0, 0, 0], ["N", "2d", "1/3", "2/3", 0.5]], "relaxed_in": "r²SCAN", "starting_structure": "a calculated one from the Materials Project", "slab": {"atoms": 27, "thickness_A": 12.7, "surface_cell": {"a": 4.52, "b": 4.87, "gamma": 90.0}}}, "ground_state": {"method": "r²SCAN", "program": "dft", "energy_above_hull_meV_per_atom": 0, "magnetic_order": "none"}, "notes_on_the_results": {"notes": ["Another cut of this face gives 3.02 J/m²."]}, "run_times": {"this_property": ["The learned potential PET-OMat, first guess at the structure, which DFT may not use (9 atoms): 8 s on 4 vCPUs (Intel Xeon).", "The learned potential PET-OMat, screening and relaxations of candidate slabs, 3 runs (at most 112 atoms): from 68 s (1 face) to 4.1 min (12 faces) on 16 vCPUs (AMD EPYC), summing to 6.5 min.", "r²SCAN relaxation in a fixed cell, 4 runs (cell with vacuum): from 20 s to 85 s (both of those: 27 atoms, 64 k-points, 5 steps) on 16 vCPUs, summing to 3.1 min.", "r²SCAN relaxation in a fixed cell, 2 runs (cell with vacuum): 6 s (54 atoms, 32 k-points, 7 steps) and 7 s (90 atoms, 18 k-points, 6 steps) on one H100 GPU.", "r²SCAN single point, 3 runs: from 25 s (9 atoms, 2,160 k-points) to 3.2 min (45 atoms, 81 k-points, cell with vacuum) on 4 vCPUs, summing to 5.3 min.", "r²SCAN single point, 6 runs: from 29 s (27 atoms, 144 k-points, cell with vacuum) to 5.0 min (90 atoms, 45 k-points, cell with vacuum) on 16 vCPUs, summing to 9.6 min.", "r²SCAN single point (9 atoms, 2,511 k-points): 60 s on 4 vCPUs (Intel Xeon Platinum 8488C).", "r²SCAN single point (18 atoms, 1,395 k-points): 98 s on 16 vCPUs (AMD EPYC).", "Together these used 6.0 vCPU-hours and 13 s of an H100.", "These runs were for 6 cuts of its faces together."]}}